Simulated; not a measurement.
{"material": "amorphous Al₂Zr₂O₇ on monolayer WS₂", "family": "amorphous insulators on monolayer channels", "design": {"channel": "WS2", "host": "Al", "guest": "Zr", "share": 0.5, "nitrogen": 0}, "what": "one periodic stack of amorphous Al₂Zr₂O₇ and monolayer WS₂, with two interfaces", "formula": "Al22W12Zr22H8O81S24", "method": "A stack is periodic, with one perfect trigonal prismatic sheet of 12 formula units between the two faces of a film of the insulator. The film was melted and quenched alone by the learned potential PET-MAD, with every mass set to 25 u, and four hydrogens on each face, which extra anions balance (two H₂O in an oxide). Restraints kept it within 21 Å, the anions apart, and each hydrogen on an anion near its face. That potential, with D3's dispersion, laid the sheet on the film and set the stack's height. Then r²SCAN+rVV10 relaxed its atoms for up to about eight steps at Γ, and r²SCAN at one other k-point lined up the sheet and the film's middle by the potentials at their atoms. The insulator's edges are medians over 6 cells of the glass alone, which PET-MAD quenched and r²SCAN relaxed. They are from PBE0 with 1/ε∞ of exact exchange, in one snapshot of PET-MAD's zero-point and 300 K vibrations. The sheet is cut from the 2H crystal, as r²SCAN+rVV10 relaxes that. Its edges are the free sheet's in HSE06, each moved as spin–orbit coupling moves r²SCAN's. The code is our DFT code, but for the crystal, the spin–orbit shifts and the glass's ε∞, which are VASP's.", "check_against_measurements": {"summary": "This method failed its check, against 20 barriers for holes by photoemission on MoS₂ and WS₂ of one or more layers. A change of insulator was 1.31 eV off (root mean square), where 0.5 was allowed and predicting no change gives 1.28. The values were 1.0 eV off, and the worst, one each of TiO₂ and ZnO, 2.5 eV. Three changes of channel on silica were 0.95 eV off, against 0.57. Six conduction edges by internal photoemission were from 0.4 eV too low to 1.4 eV too high. These figures are from before hydrogen was tethered to the anions in the melt. The channel's gap, which the barrier for electrons subtracts, is unchecked, as are the density, the permittivity and the bonds.", "properties": {}}, "caveats": ["The barriers rest on the dipoles of the film's faces, which the potential and the assumed amount of hydrogen set, and the standard errors leave that out. The potential feels no long-range field, and nothing keeps a film unpolarised. So a stack's barriers are for the film's middle, between faces whose own can differ by 2 eV. An insulator that is grown on a sheet may meet it quite differently, and its screening of the sheet's gap isn't included.", "A stack has a gap if r²SCAN gives it over 0.3 eV at its one k-point. The others are averaged in, and the mean is unsound if they are the majority.", "By our own rule, a cell is partly crystallised if its cations' strongest Bragg peak is over half a perfect crystal's. Glassy ones have 0.15 to 0.4 of it, and some lie between.", "The hybrid's gaps of these glasses can miss those of real films by about 2 eV either way. Silica's is 9.9 eV against a measured 8.9 (Afanas'ev and Stesmans, 2000).", "The quick quench leaves defects in some films, such as molecules of water, or silicon with under four anions."], "against_photoemission": "This very pair wasn't compared. In the check's Al₂O₃ on monolayer WS₂, the barrier for holes is 0.32 eV above one group's measured value. In the check's ZrO₂ on monolayer WS₂, the barrier for holes is 0.57 eV below one group's measured value. This design may miss by another amount.", "this_stack": {"electron_barrier_ev": 1.726, "hole_barrier_ev": 2.517, "r2scan_gap_at_one_k_point_ev": 2.466}, "mean_of_all_stacks": {"electron_barrier_ev": 1.801, "hole_barrier_ev": 2.442, "percent_with_a_gap": 100.0}, "partly_crystallised": false, "strongest_bragg_peak_of_the_cations": 0.255, "closest_pair_across_without_hydrogen": {"atoms": "S–O", "angstrom": 2.92}, "hydrogens_on_no_anion": 0, "oxygens_with_two_or_more_hydrogens": 0, "quench_ps": 14.1, "structure_from_learned_potential": {"lattice_angstrom": [[10.97, 0.0, 0.0], [-5.485, 9.5, 0.0], [0.0, 0.0, 24.616]], "sites_fractional": [["W", 0.1574, 0.6675, 0.0618], ["S", 0.8238, 0.3322, 0.9983], ["S", 0.8245, 0.3354, 0.1251], ["W", 0.3244, 0.0008, 0.0622], ["S", 0.992, 0.6676, 0.9976], ["S", 0.9902, 0.6674, 0.1248], ["W", 0.1577, 0.1677, 0.062], ["S", 0.8249, 0.8357, 0.9976], ["S", 0.8239, 0.8339, 0.1231], ["W", 0.3246, 0.501, 0.0617], ["S", 0.992, 0.1685, 0.9988], ["S", 0.9906, 0.1676, 0.1254], ["W", 0.4896, 0.8326, 0.0626], ["S", 0.1574, 0.5004, 0.9984], ["S", 0.1576, 0.5008, 0.1252], ["W", 0.4916, 0.3348, 0.0614], ["S", 0.1585, 0.0015, 0.9987], ["S", 0.1572, 0.0006, 0.1253], ["W", 0.6573, 0.6666, 0.0605], ["S", 0.3245, 0.3341, 0.9981], ["S", 0.3247, 0.3346, 0.1246], ["W", 0.8249, 0.0021, 0.0616], ["S", 0.4903, 0.6677, 0.9981], ["S", 0.4925, 0.6663, 0.1251], ["W", 0.6572, 0.168, 0.0625], ["S", 0.3246, 0.8343, 0.9988], ["S", 0.3234, 0.8341, 0.1258], ["W", 0.8247, 0.5012, 0.0609], ["S", 0.491, 0.167, 0.9985], ["S", 0.4906, 0.1688, 0.1254], ["W", 0.9917, 0.8337, 0.0612], ["S", 0.6573, 0.5, 0.9971], ["S", 0.6592, 0.5024, 0.1239], ["W", 0.9911, 0.334, 0.0619], ["S", 0.655, 0.0001, 0.0002], ["S", 0.658, 0.0011, 0.1255], ["O", 0.1794, 0.6305, 0.4525], ["O", 0.0267, 0.0594, 0.4029], ["O", 0.856, 0.6796, 0.4825], ["O", 0.6886, 0.4444, 0.6194], ["O", 0.0913, 0.0006, 0.2884], ["O", 0.5369, 0.1771, 0.4634], ["O", 0.3834, 0.1007, 0.3773], ["O", 0.0258, 0.442, 0.5339], ["O", 0.7285, 0.0605, 0.6693], ["O", 0.6214, 0.2696, 0.3461], ["O", 0.9338, 0.9733, 0.6513], ["O", 0.5291, 0.1089, 0.6156], ["Zr", 0.8518, 0.0707, 0.8201], ["Zr", 0.319, 0.9773, 0.5949], ["O", 0.53, 0.6185, 0.3101], ["O", 0.3566, 0.4025, 0.8091], ["O", 0.5314, 0.4114, 0.495], ["O", 0.5065, 0.7862, 0.6898], ["O", 0.1, 0.8972, 0.5984], ["O", 0.2594, 0.6076, 0.3437], ["Zr", 0.943, 0.8231, 0.4157], ["Al", 0.3271, 0.3871, 0.6655], ["Zr", 0.185, 0.4497, 0.5764], ["Zr", 0.5402, 0.2799, 0.665], ["O", 0.3168, 0.1086, 0.6611], ["Zr", 0.07, 0.073, 0.5878], ["Zr", 0.7268, 0.8718, 0.6865], ["Al", 0.1136, 0.193, 0.4562], ["Al", 0.1256, 0.4684, 0.708], ["O", 0.2793, 0.1963, 0.4425], ["Al", 0.5074, 0.4081, 0.7869], ["O", 0.4863, 0.7225, 0.4692], ["O", 0.0466, 0.17, 0.806], ["Al", 0.2136, 0.2668, 0.7785], ["O", 0.3335, 0.8986, 0.5235], ["Zr", 0.3011, 0.0093, 0.4585], ["O", 0.8298, 0.8383, 0.8363], ["Al", 0.9102, 0.9293, 0.2926], ["O", 0.8407, 0.7991, 0.7303], ["O", 0.7105, 0.6985, 0.642], ["Al", 0.7006, 0.6563, 0.2996], ["Al", 0.385, 0.3127, 0.5407], ["O", 0.1652, 0.2841, 0.3353], ["Zr", 0.8042, 0.421, 0.7562], ["O", 0.4596, 0.3861, 0.71], ["O", 0.8213, 0.0756, 0.8975], ["O", 0.6029, 0.876, 0.5925], ["O", 0.4123, 0.3198, 0.3313], ["Zr", 0.4187, 0.1158, 0.8244], ["O", 0.3251, 0.8868, 0.3114], ["O", 0.5658, 0.2388, 0.7488], ["Al", 0.3631, 0.8081, 0.7056], ["O", 0.5566, 0.031, 0.8259], ["O", 0.1525, 0.912, 0.3908], ["O", 0.8769, 0.3939, 0.4354], ["O", 0.7981, 0.2242, 0.7864], ["O", 0.6942, 0.4811, 0.4137], ["O", 0.9867, 0.6548, 0.3758], ["Al", 0.4616, 0.5474, 0.4832], ["O", 0.0006, 0.4629, 0.7543], ["Al", 0.9742, 0.7832, 0.5369], ["O", 0.3229, 0.6592, 0.5539], ["Al", 0.4276, 0.7322, 0.6159], ["Al", 0.828, 0.7089, 0.7903], ["Zr", 0.2039, 0.1155, 0.3482], ["Zr", 0.9331, 0.7673, 0.6574], ["O", 0.395, 0.9653, 0.7381], ["O", 0.3302, 0.8213, 0.636], ["O", 0.9505, 0.6498, 0.7966], ["Zr", 0.6997, 0.8423, 0.5207], ["O", 0.711, 0.9522, 0.7618], ["Zr", 0.8683, 0.4309, 0.601], ["O", 0.0442, 0.1533, 0.5213], ["O", 0.5212, 0.4002, 0.2265], ["Al", 0.5566, 0.3388, 0.2867], ["O", 0.4304, 0.481, 0.4153], ["O", 0.787, 0.2079, 0.5683], ["O", 0.7201, 0.507, 0.2992], ["Zr", 0.6454, 0.0965, 0.7379], ["Al", 0.4904, 0.0684, 0.3304], ["O", 0.493, 0.1518, 0.2659], ["Al", 0.6622, 0.063, 0.6046], ["O", 0.8718, 0.0596, 0.306], ["O", 0.7625, 0.4001, 0.5259], ["Al", 0.6155, 0.5507, 0.6016], ["O", 0.8824, 0.8801, 0.5518], ["Zr", 0.496, 0.314, 0.409], ["O", 0.2992, 0.1297, 0.5466], ["O", 0.3455, 0.5492, 0.6392], ["O", 0.376, 0.8703, 0.4271], ["Al", 0.0471, 0.4543, 0.462], ["O", 0.7879, 0.1299, 0.4173], ["O", 0.2186, 0.6565, 0.728], ["Zr", 0.3495, 0.4865, 0.344], ["Al", 0.3391, 0.7505, 0.4894], ["O", 0.6432, 0.9935, 0.4964], ["O", 0.1964, 0.356, 0.7186], ["O", 0.0934, 0.896, 0.4867], ["Al", 0.0597, 0.6635, 0.7419], ["O", 0.0537, 0.4495, 0.6407], ["O", 0.6886, 0.5315, 0.7806], ["O", 0.3078, 0.4146, 0.5188], ["O", 0.4489, 0.3857, 0.6075], ["O", 0.7595, 0.8543, 0.4408], ["O", 0.91, 0.5864, 0.6931], ["O", 0.0855, 0.3293, 0.4332], ["O", 0.264, 0.1229, 0.772], ["O", 0.1146, 0.8389, 0.7116], ["O", 0.8352, 0.7897, 0.3429], ["O", 0.9268, 0.3636, 0.3244], ["O", 0.7938, 0.7887, 0.2467], ["Al", 0.7248, 0.5026, 0.4839], ["O", 0.7474, 0.3073, 0.6824], ["Zr", 0.8292, 0.4521, 0.3583], ["O", 0.1833, 0.2756, 0.6167], ["Zr", 0.7317, 0.2151, 0.4852], ["O", 0.5226, 0.3062, 0.8433], ["Zr", 0.204, 0.7378, 0.3749], ["Al", 0.2568, 0.0091, 0.7206], ["O", 0.5822, 0.9816, 0.3454], ["O", 0.5939, 0.6305, 0.5413], ["O", 0.2971, 0.9967, 0.8819], ["O", 0.93, 0.6453, 0.5859], ["Zr", 0.6216, 0.9267, 0.4141], ["Zr", 0.9514, 0.2142, 0.3576], ["H", 0.4294, 0.352, 0.2104], ["H", 0.7782, 0.7902, 0.2082], ["H", 0.4373, 0.1087, 0.2341], ["H", 0.3603, 0.8382, 0.2895], ["H", 0.5015, 0.931, 0.8319], ["H", 0.2405, 0.9706, 0.9141], ["H", 0.8335, 0.8263, 0.8749], ["H", 0.7368, 0.0524, 0.9173]]}, "structure_after_r2scan": {"lattice_angstrom": [[10.97, 0.0, 0.0], [-5.485, 9.5, 0.0], [0.0, 0.0, 24.616]], "sites_fractional": [["W", 0.1439, 0.683, 0.06], ["S", 0.8105, 0.3487, 0.996], ["S", 0.8107, 0.351, 0.1236], ["W", 0.3109, 0.0163, 0.0599], ["S", 0.9783, 0.6833, 0.9955], ["S", 0.9765, 0.6828, 0.1233], ["W", 0.1441, 0.1834, 0.06], ["S", 0.8112, 0.851, 0.9954], ["S", 0.8102, 0.8498, 0.1219], ["W", 0.3106, 0.5165, 0.0598], ["S", 0.9788, 0.1843, 0.9963], ["S", 0.9774, 0.1831, 0.1239], ["W", 0.4765, 0.8491, 0.0605], ["S", 0.1438, 0.5163, 0.9962], ["S", 0.1441, 0.5165, 0.1237], ["W", 0.4781, 0.3506, 0.0596], ["S", 0.1446, 0.0169, 0.9962], ["S", 0.1436, 0.0159, 0.1235], ["W", 0.6436, 0.6825, 0.0587], ["S", 0.3106, 0.3499, 0.996], ["S", 0.3111, 0.3499, 0.1234], ["W", 0.8111, 0.018, 0.0595], ["S", 0.4762, 0.6832, 0.9958], ["S", 0.4781, 0.6823, 0.1236], ["W", 0.6436, 0.1835, 0.0603], ["S", 0.3108, 0.8493, 0.9964], ["S", 0.3102, 0.8497, 0.1241], ["W", 0.8108, 0.5168, 0.0591], ["S", 0.4775, 0.1831, 0.9961], ["S", 0.4769, 0.1836, 0.1236], ["W", 0.9778, 0.8495, 0.0593], ["S", 0.6438, 0.516, 0.995], ["S", 0.6455, 0.5181, 0.1226], ["W", 0.9775, 0.3497, 0.06], ["S", 0.6415, 0.0158, 0.9972], ["S", 0.6443, 0.0167, 0.1239], ["O", 0.1842, 0.627, 0.4534], ["O", 0.0317, 0.0555, 0.4038], ["O", 0.8602, 0.6766, 0.4833], ["O", 0.6929, 0.4405, 0.62], ["O", 0.0969, 0.9967, 0.2896], ["O", 0.543, 0.1736, 0.4641], ["O", 0.3898, 0.0965, 0.3783], ["O", 0.031, 0.4358, 0.5343], ["O", 0.7374, 0.0578, 0.6693], ["O", 0.6271, 0.2666, 0.3472], ["O", 0.9388, 0.9681, 0.6524], ["O", 0.533, 0.1017, 0.6184], ["Zr", 0.8545, 0.065, 0.8207], ["Zr", 0.3229, 0.9722, 0.5956], ["O", 0.5356, 0.6125, 0.3106], ["O", 0.3595, 0.4033, 0.8094], ["O", 0.5359, 0.4068, 0.4953], ["O", 0.5111, 0.7868, 0.6905], ["O", 0.1049, 0.8928, 0.5992], ["O", 0.2646, 0.6032, 0.345], ["Zr", 0.9486, 0.8195, 0.4166], ["Al", 0.3305, 0.3823, 0.6667], ["Zr", 0.1903, 0.4466, 0.5773], ["Zr", 0.5441, 0.2756, 0.6653], ["O", 0.3189, 0.1035, 0.6612], ["Zr", 0.0756, 0.069, 0.589], ["Zr", 0.7329, 0.8682, 0.6872], ["Al", 0.1189, 0.1886, 0.4571], ["Al", 0.1274, 0.463, 0.7091], ["O", 0.2839, 0.1915, 0.4427], ["Al", 0.5085, 0.4058, 0.7873], ["O", 0.4913, 0.7188, 0.4705], ["O", 0.0509, 0.1666, 0.8086], ["Al", 0.2167, 0.2641, 0.78], ["O", 0.3391, 0.8945, 0.5243], ["Zr", 0.3073, 0.0059, 0.4594], ["O", 0.8305, 0.8335, 0.8375], ["Al", 0.9156, 0.9247, 0.2933], ["O", 0.8446, 0.7945, 0.7313], ["O", 0.7145, 0.6934, 0.643], ["Al", 0.7067, 0.6519, 0.2999], ["Al", 0.3902, 0.3085, 0.5414], ["O", 0.1702, 0.2791, 0.3361], ["Zr", 0.8062, 0.4159, 0.7573], ["O", 0.4627, 0.3808, 0.7108], ["O", 0.8062, 0.0747, 0.8964], ["O", 0.6071, 0.8715, 0.5931], ["O", 0.4177, 0.3156, 0.3321], ["Zr", 0.423, 0.1099, 0.8233], ["O", 0.3308, 0.8834, 0.3124], ["O", 0.5711, 0.2334, 0.7486], ["Al", 0.3648, 0.804, 0.7065], ["O", 0.5604, 0.0255, 0.8262], ["O", 0.1585, 0.909, 0.392], ["O", 0.8827, 0.39, 0.4357], ["O", 0.8008, 0.2184, 0.786], ["O", 0.6998, 0.4778, 0.4141], ["O", 0.9922, 0.6506, 0.3768], ["Al", 0.4661, 0.5431, 0.4838], ["O", 0.0028, 0.458, 0.7553], ["Al", 0.9793, 0.7793, 0.5377], ["O", 0.3269, 0.6553, 0.555], ["Al", 0.4323, 0.7287, 0.617], ["Al", 0.8301, 0.704, 0.7914], ["Zr", 0.2098, 0.1112, 0.3491], ["Zr", 0.9367, 0.7617, 0.6581], ["O", 0.3965, 0.9616, 0.7389], ["O", 0.3315, 0.815, 0.6366], ["O", 0.952, 0.6443, 0.7976], ["Zr", 0.7049, 0.8375, 0.5214], ["O", 0.7165, 0.9494, 0.7618], ["Zr", 0.8723, 0.4262, 0.6015], ["O", 0.0496, 0.1481, 0.5222], ["O", 0.5192, 0.3901, 0.2267], ["Al", 0.5611, 0.3342, 0.287], ["O", 0.4353, 0.4777, 0.4159], ["O", 0.7903, 0.2049, 0.5695], ["O", 0.7256, 0.5022, 0.2986], ["Zr", 0.6504, 0.0926, 0.7368], ["Al", 0.496, 0.0638, 0.3312], ["O", 0.5003, 0.1479, 0.2668], ["Al", 0.6671, 0.0583, 0.6053], ["O", 0.8774, 0.0549, 0.3074], ["O", 0.7683, 0.3972, 0.5261], ["Al", 0.619, 0.5463, 0.6026], ["O", 0.8873, 0.8751, 0.5533], ["Zr", 0.5016, 0.3101, 0.4097], ["O", 0.3058, 0.1256, 0.5468], ["O", 0.3523, 0.5457, 0.6401], ["O", 0.3827, 0.8666, 0.4281], ["Al", 0.0524, 0.4501, 0.4625], ["O", 0.7928, 0.1259, 0.4179], ["O", 0.2205, 0.6514, 0.7284], ["Zr", 0.3545, 0.4817, 0.3443], ["Al", 0.3442, 0.7468, 0.4904], ["O", 0.6504, 0.9905, 0.498], ["O", 0.1983, 0.3508, 0.7194], ["O", 0.0986, 0.8919, 0.4876], ["Al", 0.062, 0.6584, 0.743], ["O", 0.0581, 0.4453, 0.6414], ["O", 0.6905, 0.5266, 0.7814], ["O", 0.3128, 0.4103, 0.5197], ["O", 0.4535, 0.3798, 0.6084], ["O", 0.7641, 0.8502, 0.4419], ["O", 0.9131, 0.5818, 0.694], ["O", 0.0911, 0.3249, 0.4339], ["O", 0.2689, 0.1225, 0.7719], ["O", 0.117, 0.8343, 0.7128], ["O", 0.8413, 0.7846, 0.3434], ["O", 0.9329, 0.3597, 0.3253], ["O", 0.7988, 0.7851, 0.2473], ["Al", 0.73, 0.4993, 0.4842], ["O", 0.7512, 0.3035, 0.6828], ["Zr", 0.8343, 0.4479, 0.3586], ["O", 0.1885, 0.2718, 0.6176], ["Zr", 0.7373, 0.2116, 0.4861], ["O", 0.521, 0.3, 0.8423], ["Zr", 0.2094, 0.7338, 0.3758], ["Al", 0.2583, 0.0055, 0.7211], ["O", 0.5884, 0.9773, 0.3459], ["O", 0.5979, 0.6255, 0.5423], ["O", 0.2921, 0.9874, 0.8784], ["O", 0.9358, 0.6416, 0.5866], ["Zr", 0.6259, 0.9232, 0.4151], ["Zr", 0.9569, 0.2098, 0.3586], ["H", 0.4246, 0.3397, 0.2133], ["H", 0.7739, 0.7917, 0.2103], ["H", 0.4471, 0.1062, 0.2343], ["H", 0.3655, 0.8349, 0.29], ["H", 0.5058, 0.925, 0.8318], ["H", 0.2233, 0.9656, 0.9063], ["H", 0.8277, 0.8187, 0.8761], ["H", 0.7117, 0.0571, 0.9025]]}, "definitions": "The barrier for holes is the channel's valence edge less the insulator's, and that for electrons is the insulator's conduction edge less the channel's. By our own rule, the glass's valence edge passes over one filled level for every 20 anions, which in oxides usually puts it 0.2 to 0.7 eV under the highest, and with nitrogen can put it further. Its conduction edge passes over up to as many empty levels that are spread over fewer than ten atoms.", "run_times": ["r²SCAN and HSE06 on the channel in our DFT code, 2 runs (3 to 12 atoms): 22 to 28 s each on 16 vCPUs (AMD EPYC, Intel Xeon).", "melt, quench and vibrations of the glass with PET-MAD, 6 runs (110 atoms): 1,083 to 4,447 s each on 4 vCPUs (AMD EPYC, Intel Xeon).", "r²SCAN relaxation of the glass in our DFT code, 6 runs (110 atoms): 102 to 348 s each on 16 vCPUs (AMD EPYC, Intel Xeon).", "levels of the glass in our DFT code, once with HSE06 and twice with dielectric-dependent PBE0, 6 runs (110 atoms): 188 to 1,112 s each on 16 vCPUs (AMD EPYC, Intel Xeon).", "melt and quench of the film with PET-MAD, 16 runs (133 atoms): 1,001 to 3,455 s each on 4 vCPUs (AMD EPYC, Intel Xeon).", "relaxation of the sheet on the film with PET-MAD and D3, 16 runs (169 atoms): 273 to 948 s each on 4 vCPUs (AMD EPYC, Intel Xeon).", "r²SCAN+rVV10 relaxation of the stack in our DFT code, 16 runs (169 atoms): 58 to 124 s each on 16 vCPUs (AMD EPYC)."]}